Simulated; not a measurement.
{"formula": "HfNi3", "space_group": "R-3m", "property": "surface energy and work function", "of": {"face": "(0 0 0 1)", "termination": "Hf, with 3 Ni at 0.09 Å beneath it as cut"}, "method": {"name": "r²SCAN on a slab", "program": "dft", "known_error": "In our r²SCAN tests, work functions were 0.2 eV too low on average and up to 0.7 (37 faces of 16 crystals), and five elements' mean surface energies within 21% of measurement; compounds' are untested."}, "notes": ["The slab has no spin, so any moment that Ni would take up at the face is left out.", "The surface stress is rough: in our test on one face of a metal, it went from 0.8 to 1.9 N/m with the mesh and the thickness.", "The cut breaks 25.3 Hf–Ni (2.63 Å) and 25.3 Ni–Ni (2.58 Å) bonds per nm², for the two new faces together.", "The slab is bare and stoichiometric. A learned potential (PET-OMat) chose its cut and starting positions, from which r²SCAN relaxed it. A reconstruction may have been missed, and no other thickness was tried.", "The values leave out spin–orbit coupling."], "values": {"surface_energy_J_per_m2": 2.39, "work_function_eV": 4.59, "tensile_surface_stress_averaged_over_directions_N_per_m": 2.6, "outer_atoms_move_out_from_slab_middle_A": {"Hf": -0.06}}, "structure": {"cell": {"a": 5.235, "c": 19.082}, "sites": [["Hf", "3a", 0, 0, 0], ["Hf", "6c", 0, 0, 0.2185], ["Ni", "9e", 0.5, 0, 0], ["Ni", "18h", 0.1551, 0.8449, 0.5567]], "relaxed_in": "r²SCAN", "starting_structure": "a calculated one from the Materials Project", "slab": {"atoms": 24, "thickness_A": 12.7, "surface_cell": {"a": 5.23, "b": 5.23, "gamma": 120.0}}}, "ground_state": {"method": "r²SCAN", "program": "dft", "energy_above_hull_meV_per_atom": 0, "magnetic_order": "none"}, "run_times": {"this_property": ["The learned potential PET-OMat, first guess at the structure, which DFT may not use (12 atoms): 10 s on 4 vCPUs (AMD EPYC).", "The learned potential PET-OMat, screening and relaxations of candidate slabs, 3 runs (at most 112 atoms): from 59 s (1 face) to 2.7 min (12 faces) on 16 vCPUs, summing to 4.9 min.", "r²SCAN relaxation in a fixed cell (24 atoms, 49 k-points, cell with vacuum, 5 steps): 25 s on 4 vCPUs (AMD EPYC 9R45).", "r²SCAN single point, 4 runs: from 43 s (12 atoms, 11×11×11 k-mesh) to 11 min (24 atoms, 825 k-points) on 4 vCPUs (Intel Xeon), summing to 15 min.", "r²SCAN relaxation in a fixed cell, 3 runs (cell with vacuum, 4 steps): from 58 s (36 atoms, 49 k-points) to 2.8 min (36 atoms, 42 k-points) on 16 vCPUs, summing to 5.2 min.", "r²SCAN single point, 4 runs: from 42 s (12 atoms, 1,815 k-points) to 3.3 min (72 atoms, 55 k-points, cell with vacuum) on 16 vCPUs, summing to 6.0 min.", "Together these used 5.4 vCPU-hours.", "These runs were for 4 cuts of its faces together."]}}